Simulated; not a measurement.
{"property": "how strain changes a hop's barrier", "host": "rock-salt TiN", "formula": "TiN", "defect": "P on a site of N paired with a vacancy of N", "symbol": "P_N–v_N", "method": "Plane-wave PAW DFT, in a supercell of 128 sites with 4×4×4 k-points, Methfessel–Paxton smearing of 0.2 eV and the defect's own symmetry, at 0 K and without vibrations, dispersion or spin–orbit coupling. The starts are the lowest form and the highest saddle of the lowest path for long-range travel that a search with elastic bands had found in r²SCAN, without strain and with an older build. That path keeps the vacancy within 4.3 Å of the guest. PBEsol relaxed the atoms to 0.005 eV/Å without strain, and to 0.01 at each strain of the series. The saddle, to twice those forces, came from a minimum-mode search on 2×2×2 k-points that tested its curvature and order once but not its ends, and was mostly followed by relaxations across that mode and our own Newton steps along it. r²SCAN and RPBE each moved the atoms again, without strain. Each method has its own lattice and elastic constants, and its cutoff's middle is 510 eV in PBEsol, 570 eV in r²SCAN and 510 eV in RPBE. Each relaxed cell was searched for lower electronic states of that symmetry. A strained one starts from the unstrained structure and magnetic order, so another form may come lower under strain. Dipoles come from the stress less the perfect supercell's, averaged over the defect's own symmetry.", "known_error": "This kind missed its check against measurements. The main methods missed five measured migration volumes, all small and four of them in metals, by 93% of their mean size on average, and one in its sign. PBEsol came within 15% on average of ten activation volumes of diffusion in Cu, Ag, Au and Al, but those are mostly the vacancy's formation. Five interstitials' anisotropies at rest in bcc metals came within 4% on average, though four were measured only as one range. No compound or saddle's anisotropy was checked. The k-mesh suits the barrier and the migration volume, in which its error mostly cancels, but is coarse for each state's own relaxation volume and dipole. ", "definitions": "Strain and stress are positive in tension. The conventional cell's a lies along x and its b in the plane of x and y, and tensors are listed as xx, yy, zz, yz, xz and xy. The elastic dipole is minus the formation energy's slope in the strain, with the atoms' chemical potentials fixed. The relaxation volume is that energy's slope in the pressure, where 1 Å³ is 6.24 meV/GPa. It's the crystal's change of volume at a fixed number of sites. An atom's listed neighbours are only its nearest, and may leave out bonds that are over about a tenth longer. So these volumes and the series leave out the new site that a vacancy's atom may take elsewhere, which its formation volume and enthalpy would include. The barrier is the saddle's energy over the lowest form's, which needn't lie beside it, and leaves out the defect's formation. The migration dipole is the saddle's less the mean over the lowest form's orientations, and a positive migration volume means that pressure raises the barrier. Under biaxial strain the crystal is a film on the named plane with a free face, and under uniaxial stress a bar along the named direction with free sides, both by linear elasticity. Slopes are for the printed orientation under each equivalent plane or direction. The series takes at each sign the one that lowers the energy most, as if the defect could turn, and does so for the form and the saddle separately, so it gives the easiest copy of this hop, which needn't be enough for long-range travel. The barrier's slopes hold only while a strain splits the lowest form's orientations by less than kT.", "notes": ["Another form lay within 0.15 eV of the lowest, and could fall below it under strain.", "The series changes the barrier by more than the margin at which the search met another saddle on this path. No such rival was strained, so at the larger strains this needn't be the barrier to travel."], "host_crystal": {"space_group": "Fm-3m", "a_b_c_Å": {"PBEsol": [4.204, 4.204, 4.204], "r²SCAN": [4.232, 4.232, 4.232], "RPBE": [4.274, 4.274, 4.274]}, "volume_per_atom_Å3": {"PBEsol": 9.29, "r²SCAN": 9.47, "RPBE": 9.76}, "bulk_modulus_GPa": {"PBEsol": 301, "r²SCAN": 296, "RPBE": 262}, "elastic_constants_in_PBEsol_GPa": {"C11": 644, "C12": 129, "C44": 173}}, "lowest_form": {"structure_in_PBEsol": {"point_group_within_0.04_Å": "mm2", "in_words": "One P has 6 Ti at 2.24 to 2.28 Å, and lies on a site of N, which in the perfect crystal has 6 neighbours at a mean 2.10 Å. A site of N, which in the perfect crystal has 6 neighbours at a mean 2.10 Å, is empty, with 6 Ti at 2.18 to 2.24 Å from its middle.", "nearest_atoms_Å": ["P -1.02 -1.02 0.00", "Ti 1.02 1.02 -2.18", "Ti 1.02 1.02 2.18", "Ti 1.03 3.22 0.00", "Ti 3.22 1.03 0.00", "Ti -1.20 1.21 0.00", "Ti 1.21 -1.20 0.00", "Ti -1.08 -1.08 -2.27", "Ti -1.07 -3.30 0.00", "Ti -1.08 -1.08 2.27", "Ti -3.30 -1.07 0.00"]}, "Bader_charges_and_volumes_in_PBEsol": "P -1.39 e and 16.1 Å³; the perfect host's N -1.73 e and 10.8 Å³; the perfect host's Ti +1.73 e and 7.8 Å³", "elastic_dipole_eV": {"PBEsol": [20.6, 20.6, 20.6, 0.0, 0.0, -2.1], "r²SCAN": [20.9, 20.9, 21.0, 0.0, 0.0, -2.2], "RPBE": [19.6, 19.6, 19.7, 0.0, 0.0, -2.1]}, "relaxation_volume_Å3": {"PBEsol": 11.0, "r²SCAN": 11.3, "RPBE": 12.0}}, "saddle": {"structure_in_PBEsol": {"point_group_within_0.04_Å": "m", "in_words": "One P has 6 Ti at 2.23 to 2.30 Å, and lies on a site of N, which in the perfect crystal has 6 neighbours at a mean 2.10 Å. One N lies between the sites, with 2 Ti at 1.82 to 1.84 Å and 2 Ti at 2.04 Å. A site of N, which in the perfect crystal has 6 neighbours at a mean 2.10 Å, is empty, with 1 Ti at 2.05 Å and 5 Ti at 2.21 to 2.35 Å from its middle. A second has the same distances. The host's other largest moves are Ti by 0.39 Å.", "nearest_atoms_Å": ["P -0.76 -1.63 -0.76", "N 0.25 0.92 0.25", "Ti 1.46 0.31 1.46", "Ti -1.03 0.57 -1.03", "Ti 1.25 2.40 -0.74", "Ti -0.74 2.40 1.25", "Ti 1.31 0.35 -3.01", "Ti -3.01 0.35 1.31", "Ti 3.52 0.37 -0.80", "Ti -0.80 0.37 3.52", "Ti -0.80 -1.88 1.49", "Ti 1.49 -1.88 -0.80", "Ti -3.04 -1.75 -0.81", "Ti -0.81 -1.75 -3.04", "Ti -0.80 -3.93 -0.80"]}, "Bader_charges_and_volumes_in_PBEsol": "P -1.42 e and 16.5 Å³; N -1.48 e and 10.9 Å³", "elastic_dipole_eV": {"PBEsol": [36.0, 25.8, 36.0, -2.5, 6.5, -2.5], "r²SCAN": [36.3, 26.9, 36.3, -2.5, 6.1, -2.5], "RPBE": [33.8, 25.8, 33.8, -2.5, 5.9, -2.5]}, "relaxation_volume_Å3": {"PBEsol": 17.3, "r²SCAN": 17.9, "RPBE": 19.1}}, "hop": {"largest_moves_between_its_ends": "N by (2.1, 0.0, -2.1) Å", "barrier_eV": {"PBEsol": 3.55, "r²SCAN": 3.61, "RPBE": 3.18}, "migration_dipole_eV": {"PBEsol": [15.4, 5.2, 15.4, -2.5, 6.5, -2.5], "r²SCAN": [15.3, 6.0, 15.3, -2.5, 6.1, -2.5], "RPBE": [14.2, 6.2, 14.2, -2.5, 5.9, -2.5]}, "migration_volume_Å3": {"PBEsol": 6.4, "r²SCAN": 6.6, "RPBE": 7.0}, "slopes_of_the_barrier": {"meV_per_%_of_biaxial_strain": {"(0 0 1), (1 0 0)": {"PBEsol": -143, "r²SCAN": -146, "RPBE": -139}, "(0 1 0)": {"PBEsol": -287, "r²SCAN": -280, "RPBE": -256}}, "meV_per_%_of_strain_under_uniaxial_stress": {"[1 0 0], [0 0 1]": {"PBEsol": -119, "r²SCAN": -115, "RPBE": -104}, "[0 1 0]": {"PBEsol": 0, "r²SCAN": -5, "RPBE": -9}}}, "classical_rates_with_an_assumed_prefactor_of_1e13_per_s": {"at_400_°C": {"log10_of_hops_per_s": {"PBEsol": -13.5, "r²SCAN": -14.0, "RPBE": -10.8}, "factor_at_1_GPa_of_pressure": {"PBEsol": 0.5, "r²SCAN": 0.49, "RPBE": 0.47}, "range_of_the_methods_in_decades": 3.2}}}, "agreement_of_the_methods": "Each of the defect's volumes and slopes has 3 methods. Of the 7 that aren't close to zero, they agree on every sign, and their range is a median 10% of the largest size.", "series_in_PBEsol": {"hydrostatic_pressure": {"volume_change_%": [-1.5, 0.0, 1.5], "pressure_GPa": [4.67, 0.0, -4.36], "lowest_form": {"mean_distance_from_P_to_its_6_nearest_Ti_Å": [2.25, 2.263, 2.277], "mean_distance_from_an_empty_site_of_N_to_its_neighbours_Å": [2.186, 2.205, 2.225]}, "saddle": {"mean_distance_from_P_to_its_6_nearest_Ti_Å": [2.255, 2.269, 2.283], "mean_distance_from_an_empty_site_of_N_to_its_neighbours_less_any_that_has_left_its_site_Å": [2.207, 2.223, 2.238]}, "barrier_eV": [3.726, 3.545, 3.367]}, "biaxial_strain_on_(0 0 1)_unless_another_is_named": {"strain_%": [-2.0, -1.0, 0.0, 1.0, 2.0], "stress_GPa": [-16.43, -7.69, 0.0, 6.76, 12.67], "volume_change_per_unit_strain": 1.6, "lowest_form": {"mean_distance_from_P_to_its_6_nearest_Ti_Å": [2.235, 2.249, 2.263, 2.277, 2.292], "mean_distance_from_an_empty_site_of_N_to_its_neighbours_Å": [2.166, 2.185, 2.205, 2.225, 2.246]}, "saddle": {"plane": ["(0 0 1)", "(0 0 1)", null, "(0 1 0)", "(0 1 0)"], "mean_distance_from_P_to_its_6_nearest_Ti_Å": [2.24, 2.254, 2.269, 2.284, 2.299], "mean_distance_from_an_empty_site_of_N_to_its_neighbours_less_any_that_has_left_its_site_Å": [2.189, 2.206, 2.223, 2.239, 2.254]}, "barrier_eV": [3.751, 3.67, 3.545, 3.258, 2.97]}, "uniaxial_stress_along_[1 0 0]_unless_another_is_named": {"strain_%": [-1.0, 0.0, 1.0], "stress_GPa": [-6.35, 0.0, 5.67], "volume_change_per_unit_strain": 0.67, "lowest_form": {"mean_distance_from_P_to_its_6_nearest_Ti_Å": [2.257, 2.263, 2.269], "mean_distance_from_an_empty_site_of_N_to_its_neighbours_Å": [2.197, 2.205, 2.213]}, "saddle": {"direction": ["[0 1 0]", null, "[1 0 0]"], "mean_distance_from_P_to_its_6_nearest_Ti_Å": [2.263, 2.269, 2.275], "mean_distance_from_an_empty_site_of_N_to_its_neighbours_less_any_that_has_left_its_site_Å": [2.215, 2.223, 2.229]}, "barrier_eV": [3.53, 3.545, 3.422]}}, "run_times": ["PBEsol relaxation and search for lower states of the perfect supercell, in the DFT code (128 atoms): 54 s on 32 vCPUs (AMD EPYC).", "PBEsol relaxation and search for lower states, in the DFT code (127 atoms): 300 s on 32 vCPUs (AMD EPYC).", "PBEsol relaxations and searches for lower states under strain of the perfect supercell, in the DFT code, 5 runs (128 atoms): 111 to 701 s each on 32 vCPUs (AMD EPYC).", "PBEsol relaxations and searches for lower states under strain, in the DFT code, 3 runs (127 atoms): 480 to 1,416 s each on 32 vCPUs (AMD EPYC, Intel Xeon).", "PBEsol saddle search, in the DFT code (127 atoms): 502 s on 32 vCPUs (Intel Xeon).", "PBEsol saddle search and search for lower states, in the DFT code (127 atoms): 377 s on 32 vCPUs (AMD EPYC).", "PBEsol saddle searches and searches for lower states under strain, in the DFT code, 3 runs (127 atoms): 750 to 2,700 s each on 32 vCPUs (AMD EPYC, Intel Xeon).", "PBEsol saddle searches and searches for lower states under strain, in the DFT code, in which at least one calculation stopped for want of memory (127 atoms): 429 s on 32 vCPUs (AMD EPYC).", "r²SCAN relaxation and search for lower states of the perfect supercell, in the DFT code (128 atoms): 100 s on 32 vCPUs (AMD EPYC).", "r²SCAN relaxation and search for lower states, in the DFT code (127 atoms): 1,032 s on 32 vCPUs (AMD EPYC 9755).", "r²SCAN saddle search and search for lower states, in the DFT code (127 atoms): 1,329 s on 32 vCPUs (AMD EPYC 9755).", "RPBE relaxation and search for lower states of the perfect supercell, in the DFT code (128 atoms): 62 s on 32 vCPUs (AMD EPYC).", "RPBE relaxation and search for lower states, in the DFT code (127 atoms): 503 s on 32 vCPUs (AMD EPYC 9755).", "RPBE saddle search and search for lower states, in the DFT code (127 atoms): 948 s on 32 vCPUs (AMD EPYC 9755)."]}